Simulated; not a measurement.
{"formula": "Ta3Fe4Ga", "space_group": "R-3m", "property": "Bader charges", "method": {"name": "r²SCAN, with Bader's analysis of the density", "program": "our DFT code", "known_error": "In our tests on over 100 crystals, our DFT code's and VASP's mean charges of an element differed by 0.01 e in the median, and by about 0.3 e at most, in perchlorates, where our DFT code's match a calculation with all the electrons."}, "notes": ["A Bader charge is not an oxidation state: in a salt it's usually smaller, and in an alloy it also counts how the atoms share the space.", "Our own script averages the atoms' charges, and gives any maximum of the density on a bond between two like atoms of a non-metal or metalloid to those atoms.", "Electrons between the atoms, as in an electride, count as an atom's unless the density has a maximum there.", "The values leave out spin–orbit coupling.", "The remaining notes are on the crystal's structure and ground state.", "r²SCAN puts the magnetic metals Cr, Fe and Co too low in energy beside many of their compounds, so one that has been made can seem unstable, most of all where that element is among its competing phases.", "r²SCAN can give a metal moments that are too large, or that the real one lacks, and can choose the wrong order."], "caution": "The crystal's structure or ground state is in some doubt; see the notes after the results.", "values": {"mean_charges_e": {"Ta": 0.92, "Fe": -0.66, "Ga": -0.12}, "mean_basin_volumes_Å3": {"Ta": 14.1, "Fe": 13.4, "Ga": 13.7}}, "structure": {"cell": {"a": 4.254, "c": 21.06}, "sites": [["Ta", "3a", 0, 0, 0], ["Ta", "6c", 0, 0, 0.2454], ["Fe", "6c", 0, 0, 0.1228], ["Fe", "6c", 0, 0, 0.3739], ["Ga", "3b", 0, 0, 0.5]], "relaxed_in": "r²SCAN", "starting_structure": "a calculated one from the Alexandria database"}, "ground_state": {"method": "r²SCAN", "program": "our DFT code", "energy_above_hull_meV_per_atom": 77, "magnetic_order": "antiferromagnetic"}, "notes_on_the_results": {"notes": ["The remaining notes are on the crystal's structure and ground state.", "In its magnetic order, a distortion strains the crystal by up to 2.1%, which is averaged out in the structure that is given."]}, "run_times": {"this_property": ["Our DFT code, r²SCAN single point with Bader charges (16 atoms, 384 k-points, spin-polarised): 80 s on 16 vCPUs (AMD EPYC)."]}}